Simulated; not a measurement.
{"formula": "C30H30Gd2N2O16", "space_group": "P-1", "property": "effective masses", "method": {"name": "r²SCAN+rVV10 without spin–orbit coupling or phonons, as the bare bands' conductivity masses, averaged over each edge's carriers at 300 K", "program": "The DFT code and BoltzTraP2 26.3.1"}, "notes": ["A carrier's mass is the harmonic mean over directions.", "The distance to the next band is the least at one k-point, among the states within 0.1 eV of the edge.", "A density-of-states mass is that of one band with both spins which would hold as many carriers.", "Spin–orbit coupling on its heavy atoms can change the masses markedly.", "The moments are held in their order, which a real crystal may have lost at 300 K. Another order, even of nearly the same energy, can halve or double a heavy mass.", "Values are capped at 50 mₑ. A heavier mass is only rough, and the interpolation's noise can make it far too light.", "Coordinates of k are in the reciprocal axes of the conventional cell.", "The remaining notes are on the crystal's structure and ground state.", "The gap in r²SCAN+rVV10 is typically 20 to 30% too narrow, by our tests.", "r²SCAN+rVV10 can choose the wrong magnetic order, or give one to a crystal that really has none."], "caution": "Some of these results are doubtful; see the notes after them.", "structure": {"cell": {"a": 8.661, "b": 10.228, "c": 10.666, "alpha": 62.43, "beta": 70.75, "gamma": 82.2}, "sites": [["N", "2i", 0.1371, 0.2311, 0.2807], ["H", "2i", 0.1028, 0.8494, 0.6139], ["H", "2i", 0.0447, 0.3192, 0.8995], ["H", "2i", 0.0072, 0.129, 0.5092], ["H", "2i", 0.0607, 0.6947, 0.5939], ["H", "2i", 0.0757, 0.4054, 0.6161], ["H", "2i", 0.0738, 0.1427, 0.1619], ["H", "2i", 0.1341, 0.1522, 0.7313], ["H", "2i", 0.2273, 0.4108, 0.6675], ["H", "2i", 0.2855, 0.1812, 0.1096], ["H", "2i", 0.2385, 0.6354, 0.9681], ["H", "2i", 0.2885, 0.9563, 0.8874], ["H", "2i", 0.1938, 0.0256, 0.2773], ["H", "2i", 0.3524, 0.3507, 0.156], ["H", "2i", 0.4665, 0.742, 0.6974], ["H", "2i", 0.5221, 0.9457, 0.7446], ["Gd", "2i", 0.3688, 0.5648, 0.3433], ["C", "2i", -0.014, 0.2021, 0.4028], ["C", "2i", 0.0229, 0.3991, 0.9429], ["C", "2i", 0.0761, 0.0852, 0.8488], ["C", "2i", 0.0868, 0.8904, 0.0861], ["C", "2i", 0.1336, 0.5776, 0.9815], ["C", "2i", 0.1563, 0.4758, 0.9244], ["C", "2i", 0.1621, 0.9764, 0.935], ["C", "2i", 0.1797, 0.7693, 0.1751], ["C", "2i", 0.1744, 0.1398, 0.2034], ["C", "2i", 0.2425, 0.3316, 0.2512], ["C", "2i", 0.3237, 0.4461, 0.8466], ["C", "2i", 0.4395, 0.7669, 0.4411], ["C", "2i", 0.483, 0.8548, 0.6112], ["C", "2i", 0.4718, 0.8863, 0.4726], ["C", "2i", 0.5121, 0.9681, 0.6379], ["O", "2i", 0.1097, 0.6889, 0.3124], ["O", "2i", 0.1799, 0.4566, 0.5848], ["O", "2i", 0.2191, 0.4009, 0.3258], ["O", "2i", 0.3255, 0.7477, 0.1131], ["O", "2i", 0.3419, 0.3624, 0.7839], ["O", "2i", 0.3755, 0.8008, 0.3405], ["O", "2i", 0.4455, 0.5047, 0.8422], ["O", "2i", 0.4752, 0.6337, 0.5156]], "relaxed_in": "r²SCAN+rVV10", "starting_structure": "a measured one from the Crystallography Open Database"}, "values": {"electron_mass_mₑ": 30, "electron_masses_by_direction_mₑ": {"at 21° from the normal to the ac plane": 15, "at 6° from [10−1]": 37, "at 17° from [1−11]": "over 50"}, "electron_density_of_states_mass_mₑ": 9.0, "effective_density_of_conduction_states_at_300_K_per_cm3": 6.7e+20, "conduction_bottom_at": "zone-boundary point k = (0.5, 0, 0.5)", "distance_to_the_next_conduction_band_of_its_spin_eV": 0.06, "distance_to_the_conduction_bottom_of_the_other_spin_eV": 0.02, "hole_mass_mₑ": 14, "hole_masses_by_direction_mₑ": {"at 5° from [01−1]": 5.7, "at 8° from [011]": 34, "at 7° from the normal to the bc plane": "over 50"}, "hole_density_of_states_mass_mₑ": 7.3, "effective_density_of_valence_states_at_300_K_per_cm3": 4.9e+20, "valence_top_at": "zone-boundary point k = (0, 0.5, 0)", "distance_to_the_next_valence_band_of_its_spin_eV": 0.02, "distance_to_the_valence_top_of_the_other_spin_eV": 0.03}, "ground_state": {"method": "r²SCAN+rVV10", "program": "dft", "energy_above_hull_meV_per_atom": 147, "magnetic_order": "ferromagnetic", "kind_of_order_is_decided_in_this_method": false}, "notes_on_the_results": {"notes": ["Electrons, whose edge lies at the zone-boundary point k = (0.5, 0, 0.5): 15.3 mₑ at 21° from the normal to the ac plane, 37.1 at 6° from [10−1] and 170 at 17° from [1−11], with a harmonic mean of 30.5. Their density-of-states mass, that of one band with both spins which would hold as many carriers as all their valleys do, is 8.96 mₑ. At the edge's own wavevector, the next band of its spin lies 0.18 eV higher. Among the states within 0.1 eV of the edge, that vertical distance falls to about 0.06 eV. The other spin's edge lies about 0.02 eV higher.", "Holes, whose edge lies at the zone-boundary point k = (0, 0.5, 0): 5.65 mₑ at 5° from [01−1], 34.0 at 8° from [011] and 150 at 7° from the normal to the bc plane, with a harmonic mean of 14.1. Their density-of-states mass, that of one band with both spins which would hold as many carriers as all their valleys do, is 7.26 mₑ. At the edge's own wavevector, the next band of its spin lies 0.17 eV lower. Among the states within 0.1 eV of the edge, that vertical distance falls to about 0.02 eV. The other spin's edge lies about 0.03 eV lower.", "HSE06 puts the valence top at zone-boundary point k = (0.5, 0, 0.5), so the holes' masses may differ from these.", "The remaining notes are on the crystal's structure and ground state.", "Its volume ends 6% smaller than in the measured structure from which it began.", "The magnetic order is undecided, since the lowest states are too close to rank with confidence."], "on_the_method": {"known_error": "We have no test on magnets or on bands as narrow as its electrons' and holes', whose masses depend strongly on the functional, and whose real carriers often hop as small polarons."}}, "run_times": {"this_property": ["r²SCAN+rVV10 single point with band energies, 6 runs (80 atoms, 60 k-points, spin-polarised): from 93 s (bands at 42 k-points) to 3.1 min (bands at 239 k-points) on 16 vCPUs (AMD EPYC), summing to 14 min.", "BoltzTraP2, band interpolation and Boltzmann transport (80 atoms, 22 bands, 241 irreducible k-points): 7 s on 4 vCPUs (AMD EPYC).", "Together these used 3.8 vCPU-hours."]}}